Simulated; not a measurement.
{"formula": "Fr3Fe2Cl9", "space_group": "P6_3/mmc", "property": "lattice thermal conductivity", "of": {"temperature_K": 600}, "method": {"name": "the phonons' Boltzmann equation with three-phonon, four-phonon and isotope scattering but none by spins, and wave-like tunnelling between branches, on forces from r²SCAN+U+rVV10", "program": "The DFT code, phono3py 4.13 and FourPhonon 1.3, with our own scripts for the force constants", "known_error": "In our tests near 300 K, some in PBEsol, crystals that were too anharmonic for this method or had imaginary modes came out at 0.3 to 4 times the measured value."}, "notes": ["The crystal is taken as perfectly ordered, and any mixing of its elements on one kind of site, as in a solid solution, would usually lower the conductivity, and greatly if their masses differ widely.", "An element's sites are numbered in the order in which the structure lists them.", "Fr is taken as one isotope, and the defects that radioactive decay leaves in a real crystal, which lower its conductivity, are left out.", "Wavevectors q are in the reciprocal axes of the conventional cell.", "The vibrations are calculated without spin–orbit coupling, which can shift them with such heavy atoms.", "The remaining notes are on the crystal's structure and ground state.", "Nearly all the compounds of Fr from which the hull is built are copies of like elements' compounds, so a missing competing phase is likelier than usual.", "In our tests on five chlorides and bromides, the gap in r²SCAN with a U was up to 1.5 eV too narrow.", "r²SCAN+U+rVV10 can choose the wrong magnetic order, or give one to a crystal that really has none."], "caution": "Some of these results are doubtful; see the notes after them.", "values": {"conductivity_W_per_m_K": null}, "structure": {"cell": {"a": 7.315, "c": 17.847}, "sites": [["Fr", "2b", 0, 0, 0.25], ["Fr", "4f", "1/3", "2/3", 0.0833], ["Fe", "4f", "1/3", "2/3", 0.6549], ["Cl", "6h", 0.5181, 0.0362, 0.25], ["Cl", "12k", 0.1771, 0.3542, 0.5899]], "relaxed_in": "r²SCAN+U+rVV10 (U = 2.5 eV on Fe)", "starting_structure": "a guess, made by putting other elements into another crystal's structure, with its cell estimated from like compounds, by learned potentials and a fit to DFT's volumes"}, "ground_state": {"method": "r²SCAN+U+rVV10", "program": "dft", "energy_above_hull_meV_per_atom": 0, "magnetic_order": "antiferromagnetic"}, "notes_on_the_results": {"notes": ["The conductivity isn't settled, since in displacements as large as thermal motion's at 600 K the cubic forces are 33.7% of the harmonic ones, and we trust force constants of the lattice at rest only up to 30%. The fitted force constants give no imaginary phonon.", "Its phonons' widths are on average 16.0% of their frequencies, counting none as over 100%, where we trust this perturbation theory only up to 8%. Without four-phonon scattering, whose calculated rates are unsure once they are so high, the mean width would be 10.5%. The solution itself came to 0.38 W/(m K), as a mean over directions. That and the figures below may be far off, and count as no values. In our tests, crystals that were too anharmonic mostly came out at 0.4 to 0.9 times their measured conductivities, but CuI at 4 times. The force constants were fitted to the forces in 22 randomly displaced supercells, with Born charges found by perturbation theory with PBEsol+U, on the crystal as relaxed in that, with a U of 3.5 eV on Fe.", "By direction, the solution came to 0.38 W/(m K) in the plane of a and b, and 0.37 along c.", "The forces are those of the antiferromagnetic state that was calculated, at 0 K. Its spins then have less symmetry than the crystal, so the fit averages the force constants over their domains, and misses the harmonic forces by 0.4%. Heat that the spins carry is left out, and so is their scattering of phonons. That scattering would lower the lattice's part, above all where the spins are disordered. In our test at 300 K, MnF₂, MnO and MnTe, and NiO and Fe₂O₃ with a U, came out at 0.7 to 1.4 times their measured conductivities, but Cr₂O₃ at 3.4 times.", "The heat capacity is 1.38 MJ/(m³ K). In displacements as large as classical thermal motion's, the cubic forces are 34% of the harmonic ones. The strongest bonds set that figure, which says little of a loosely held atom. Over all the modes, most of which carry little heat, the phonons' widths are on average 16.0% of their frequencies, and would be 10.5% without four-phonon scattering. Four-phonon collisions make 23% of the scattering of those that carry the heat.", "Half of the heat is carried by phonons below 19 cm⁻¹, and nine tenths below 43, in a spectrum that reaches 334 and whose widest gap runs from 256 to 291. Half is carried by free paths of over 13 nm, in modes that hold 0.48% of the heat capacity. Half is carried by phonons that are faster than 1.3 km/s, and half by those that live longer than 9.0 ps. These medians follow whichever modes still carry the heat, so more scattering can raise them.", "By frequency, in steps of 10 cm⁻¹ from zero, the shares of the heat are 13, 41, 26, 9, 4 and 3%, with 5% above 60. By branch, counted from the lowest at each wavevector, the first 6 carry 20, 25, 16, 6, 17 and 2%, and the other 78 together 14%.", "These are the 8 modes with the largest shares of the heat on this mesh of 243 wavevectors, each with its number of equivalent wavevectors, its frequency, speed and lifetime, and their joint share: branch 3 at q = (1/9, 0, 0), ×6, 15 cm⁻¹, 2.5 km/s, 18 ps, 9.5%; branch 5 at q = (1/9, 0, 1/3), ×12, 20 cm⁻¹, 2.2 km/s, 9.2 ps, 7.4%; branch 2 at q = (1/9, 0, 0), ×6, 8 cm⁻¹, 1.3 km/s, 42 ps, 6.4%; branch 2 at q = (1/9, 0, 1/3), ×12, 13 cm⁻¹, 1.5 km/s, 16 ps, 6.2%; branch 1 at q = (1/9, 0, 1/3), ×12, 11 cm⁻¹, 1.3 km/s, 14 ps, 4.1%; branch 1 at q = (1/9, 0, 0), ×6, 8 cm⁻¹, 1.3 km/s, 24 ps, 3.9%; branch 5 at q = (0, 0, 1/3), ×2, 16 cm⁻¹, 2.5 km/s, 17 ps, 3.9%; branch 4 at q = (1/9, 0, 1/3), ×12, 19 cm⁻¹, 1.4 km/s, 9.4 ps, 2.1%. The modes nearest Γ also stand for the longer waves that the mesh misses, so their shares, and those of the lowest frequencies, depend on the mesh. The four-phonon rates are sampled at random, so the lifetime and share of a mode that is scattered mostly that way can be far off.", "It would be 22% higher without four-phonon scattering, the same with one isotope of each element, and the same by relaxation times, which treat every collision as resisting the flow. Tunnelling between modes gives 37% of it, or 0.14 W/(m K), which is left out of the shares of the heat above. Our own correction for the longest sound waves, which phono3py's mesh samples poorly, gives 11% of the conductivity. In grains of 100 nm, whose walls scatter every phonon, it is 0.34 W/(m K), or 89% as much. That includes 0.14 W/(m K) of tunnelling, which was calculated again with the walls' scattering added to the modes' widths. Of the heat in those grains, tunnelling aside, half is carried below 20 cm⁻¹ and nine tenths below 49, and the lowest three branches carry 59%. Tunnelling isn't calculated again for the mean values without four-phonon scattering and with one isotope of each element, but is held at 0.14 W/(m K).", "By the fitted force constants, the lowest optical mode at Γ is 21 cm⁻¹, moving the atoms mostly perpendicular to c, with 61% of its kinetic energy on Fr (33% on Fr2 and 28% on Fr1), 28% on Cl (16% on Cl2 and 12% on Cl1) and 11% on Fe; and the lowest mode of the waves that double the cell, at A, is 12 cm⁻¹, moving the atoms mostly perpendicular to c, with 62% of its kinetic energy on Fr (41% on Fr2 and 21% on Fr1) and 28% on Cl (19% on Cl2). Under 40 cm⁻¹ the fit can be off by tens of cm⁻¹, and can hide a weak instability. A mode can be low because its atoms are heavy, so these shares needn't show which atom is held most loosely.", "At 600 K its phonons are strongly damped. Heat then also shifts their frequencies, which is left out, and can change the value by a third or more.", "A separate calculation of its harmonic spectrum, by frozen waves, found no imaginary mode at its own wavevectors.", "The remaining notes are on the crystal's structure and ground state.", "An estimate puts this formula's other structure higher. It rests on a stored DFT result in the DFT code's r²SCAN+U, shifted by a fit to the scale of the DFT code's r²SCAN+U+rVV10. Only the shift depends on a structure that a learned potential relaxed."]}, "run_times": {"this_property": ["Drawing of randomly displaced supercells: 3 s on 4 vCPUs (AMD EPYC).", "r²SCAN+U+rVV10 single point, 26 runs (spin-polarised): from 3.7 min (168 atoms, 1 k-point) to 30 min (280 atoms, 2 k-points) on 32 vCPUs, summing to 5.9 h.", "PBEsol+U single point, 2 runs (56 atoms, spin-polarised): 33 s (8 k-points) and 98 s (30 k-points) on 16 vCPUs (AMD EPYC).", "PBEsol+U relaxation (56 atoms, 8 k-points, spin-polarised, 7 steps): 3.2 min on 16 vCPUs (AMD EPYC).", "PBEsol+U single point with band energies (56 atoms, 30 k-points, bands at 27 k-points, spin-polarised): 2.0 min on 32 vCPUs (AMD EPYC).", "PBEsol+U single point with band energies (56 atoms, 30 k-points, bands at 4 k-points, spin-polarised): 89 s on 16 vCPUs (AMD EPYC).", "PBEsol+U DFPT permittivity and Born charges with their ground state (56 atoms, 12 k-points, 48-point k-mesh for the field's response in a reduced basis, spin-polarised): 47 min on 32 vCPUs (Intel Xeon).", "phono3py and FourPhonon, phonon Boltzmann transport with three-phonon scattering and randomly sampled four-phonon processes, after a fit of force constants to given forces (28 atoms, 243 three-phonon q-points): 3.4 min on 16 vCPUs (AMD EPYC).", "Together these used 217 vCPU-hours."]}}